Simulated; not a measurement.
{"formula": "Ba2PdO3", "space_group": "Immm", "property": "electric field gradients and quadrupole couplings", "method": {"name": "r²SCAN", "program": "dft", "known_error": "In our tests on 74 crystals, 83 quadrupole couplings of various elements lay typically 10% from the measured ones, and within 25% four times in five, though small ones can be far off."}, "notes": ["The gradients are for atoms at rest. Vzz is the tensor's principal value of largest size. A coupling is the size of eQVzz/h, for the isotope's tabulated quadrupole moment Q (Stone, IAEA, INDC(NDS)-0833, 2021). A site's number counts its element's sites in the structure's order."], "caution": "Some of these results are doubtful; see the notes after them.", "structure": {"cell": {"a": 3.847, "b": 4.101, "c": 13.315}, "sites": [["Ba", "4i", 0, 0, 0.3546], ["Pd", "2a", 0, 0, 0], ["O", "2d", 0.5, 0, 0.5], ["O", "4i", 0, 0, 0.1546]], "relaxed_in": "r²SCAN", "starting_structure": "a measured one from the Crystallography Open Database"}, "values": {"sites": {"Ba": {"Vzz_1e21_V_per_m2": -5.89, "asymmetry": 0.21, "isotope": "137Ba", "quadrupole_coupling_size_MHz": 33.6, "highest_NQR_line_MHz": 16.9}, "Pd": {"Vzz_1e21_V_per_m2": null}, "O1": {"Vzz_1e21_V_per_m2": 16.2, "asymmetry": 0.22, "Vzz_axis": "along b (towards a neighbouring Pd)", "isotope": "17O", "quadrupole_coupling_size_MHz": 10.0, "highest_NQR_line_MHz": 2.98}, "O2": {"Vzz_1e21_V_per_m2": 9.93, "asymmetry": 0.15, "Vzz_axis": "along c (towards a neighbouring Pd)", "isotope": "17O", "quadrupole_coupling_size_MHz": 6.15, "highest_NQR_line_MHz": 1.84}}}, "ground_state": {"method": "r²SCAN", "program": "dft", "energy_above_hull_meV_per_atom": 0, "magnetic_order": "none"}, "notes_on_the_results": {"notes": ["In 10²¹ V/m², Vzz comes out as −7.03 (asymmetry 0.93) at Pd. That isn't given as a value, since it's what is left of large parts that cancel, on which our codes have disagreed.", "By Löwdin's projections, O1's p orbital along the axis of Vzz holds 1.42 electrons, and the two across it 1.77 each on average; O2's p orbital along the axis of Vzz holds 1.49 electrons, and the two across it 1.73 each on average. These counts move charge from anions to cations, so they compare only between sites with like neighbours, and to about 0.03 electron. They can explain a change of tens of percent in a gradient, but no smaller one.", "Where the asymmetry is near 1, Vzz's sign and axis say little.", "The remaining notes are on the crystal's structure and ground state.", "In r²SCAN, a gap as narrow as this crystal's is often half the real one, or less."]}, "run_times": {"this_property": ["r²SCAN single point with electric field gradients (6 atoms, 392 k-points): 5 s on 4 vCPUs (AMD EPYC).", "r²SCAN single point (6 atoms, 392 k-points): 5 s on 4 vCPUs (AMD EPYC).", "Together these used 40 vCPU-seconds."]}}